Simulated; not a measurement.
{"formula": "C20H23N3O6S2", "space_group": "P1", "property": "refractive index and optical absorption", "method": {"name": "r²SCAN+rVV10 by independent particles, moved to HSE06's gap, without excitons, local fields, phonons or spin–orbit coupling", "program": "dft", "known_error": "In our tests on three crystals of molecules or rare-gas atoms the refractive index was 6 to 9% too high, partly because their relaxed cells are denser than the measured ones."}, "notes": ["Local fields, which are strong in a molecule or a molecular ion, would lower the index most along its bonds, and can halve the birefringence, though they hardly changed a carbonate's.", "The onsets rest on HSE06's gap, which is too narrow in such crystals, and leave out excitons, which lower a real edge and so take back much of that error, or reverse it. In our two tests, that gap lay 0.3 and 0.4 eV above the measured edge of absorption.", "Coordinates of k are in the reciprocal axes of the conventional cell."], "caution": "Some of these results are doubtful; see the notes after them.", "values": {"refractive_index_at_long_wavelengths": 1.99, "electronic_permittivity": 3.96, "refractive_index_at_589_nm": 2.65, "refractive_index_at_589_nm_by_polarisation": {"at 45° from b": 1.72, "at 41° from c": 1.77, "at 28° from a": 3.88}, "birefringence_at_long_wavelengths": 0.791, "birefringence_at_589_nm": 2.158, "abbe_number": null, "onset_of_direct_absorption_at_1_per_μm_eV": 1.62, "onset_above_band_gap_eV": 0.12, "onset_of_direct_absorption_at_10_per_μm_eV": 2.24, "direct_absorption_at_589_nm_per_μm": 0, "efficiency_of_an_ideal_solar_cell_0.5_μm_thick_by_direct_absorption_percent": 16.0}, "structure": {"cell": {"a": 7.448, "b": 7.794, "c": 9.884, "alpha": 105.81, "beta": 108.42, "gamma": 95.32}, "sites": [["C", "1a", 0, 0, 0], ["C", "1a", 0.0096, 0.4853, 0.6884], ["C", "1a", 0.1237, 0.0075, 0.2576], ["C", "1a", 0.1596, 0.0502, 0.1369], ["C", "1a", 0.1801, 0.5723, 0.3877], ["C", "1a", 0.2183, 0.5795, 0.1447], ["C", "1a", 0.3465, 0.1401, 0.1581], ["C", "1a", 0.4008, 0.1742, 0.0464], ["C", "1a", 0.5814, 0.2655, 0.0619], ["C", "1a", 0.6079, 0.7808, 0.0892], ["C", "1a", 0.6324, 0.3153, 0.5986], ["C", "1a", 0.635, 0.2944, 0.9458], ["C", "1a", 0.6783, 0.503, 0.636], ["C", "1a", 0.7777, 0.2131, 0.6046], ["C", "1a", 0.8222, 0.3894, 0.9913], ["C", "1a", 0.8246, 0.9141, 0.9881], ["C", "1a", 0.8685, 0.5902, 0.6811], ["C", "1a", 0.9187, 0.4384, 0.147], ["C", "1a", 0.9453, 0.9215, 0.2398], ["C", "1a", 0.9691, 0.2968, 0.6501], ["H", "1a", 0.01, 0.03, 0.9017], ["H", "1a", 0.084, 0.2204, 0.6549], ["H", "1a", 0.0785, 0.6287, 0.4386], ["H", "1a", 0.1509, 0.6631, 0.0779], ["H", "1a", 0.1678, 0.9544, 0.61], ["H", "1a", 0.2101, 0.4494, 0.4175], ["H", "1a", 0.2376, 0.0383, 0.3659], ["H", "1a", 0.2395, 0.4572, 0.0699], ["H", "1a", 0.313, 0.6733, 0.4324], ["H", "1a", 0.2995, 0.126, 0.9307], ["H", "1a", 0.3569, 0.6579, 0.2265], ["H", "1a", 0.3889, 0.9722, 0.6415], ["H", "1a", 0.4524, 0.1788, 0.2715], ["H", "1a", 0.4843, 0.2472, 0.5667], ["H", "1a", 0.4983, 0.8125, 0.0018], ["H", "1a", 0.5343, 0.2447, 0.8309], ["H", "1a", 0.5672, 0.5836, 0.6322], ["H", "1a", 0.5863, 0.8288, 0.1958], ["H", "1a", 0.6022, 0.6343, 0.0563], ["H", "1a", 0.7002, 0.8768, 0.8853], ["H", "1a", 0.8881, 0.4232, 0.9166], ["H", "1a", 0.9064, 0.7354, 0.7079], ["H", "1a", 0.9132, 0.8884, 0.3305], ["O", "1a", 0.2442, 0.7428, 0.7624], ["O", "1a", 0.2816, 0.0349, 0.6202], ["O", "1a", 0.336, 0.4859, 0.7549], ["O", "1a", 0.5552, 0.9189, 0.4068], ["O", "1a", 0.6473, 0.9364, 0.6695], ["O", "1a", 0.8856, 0.9024, 0.5474], ["N", "1a", 0.0994, 0.5319, 0.2258], ["N", "1a", 0.2103, 0.5774, 0.7386], ["N", "1a", 0.7972, 0.8746, 0.1062], ["S", "1a", 0.7114, 0.9719, 0.5523], ["S", "1a", 0.7727, 0.3629, 0.2348]], "relaxed_in": "r²SCAN+rVV10", "starting_structure": "a measured one from the Crystallography Open Database"}, "ground_state": {"method": "r²SCAN+rVV10", "program": "dft", "energy_above_hull_meV_per_atom": 264, "magnetic_order": "none"}, "notes_on_the_results": {"notes": ["Every transition is moved up by 0.64 eV, which makes the least direct gap 1.60 eV, as in HSE06. The band gap in HSE06 is 1.50 eV, and without phonons nothing is absorbed between the two.", "The transition across r²SCAN+rVV10's least direct gap, at the zone-boundary point k = (0.5, 0.5, −0.5), is weak: its Kane energy 2|p|²/m is 0.02 eV, as a mean over polarisations. The first transition at that point whose mean Kane energy is 1 eV or more lies 0.64 eV higher.", "Some polarisation reaches 1 per μm at 1.60 eV, but from 1.87 to 2.19 eV none does, and only at 3.54 eV do they all. The first polarisation lies at 27° from a and the last at 39° from c, 80° apart. In between, the strongest absorption falls back to 0.00 per μm, at 2.10 eV.", "Up to 9 eV, the mean ε₂, smoothed by 0.1 eV, has 8 peaks, of which the lowest in energy and the most prominent are 8.4 at 2.5 eV, 1.8 at 4.2 eV, 2.7 at 5.6 eV and 2.8 at 6.2 eV.", "The mean index doesn't rise from 656 nm to 486, where it is 2.30 and 1.84, so it has no Abbe number.", "Sunlight (AM1.5G) offers 29.0 mA/cm² above the band gap of 1.50 eV, of which a film 500 nm thick on a mirror, with no reflection at its front, absorbs 14.7 by direct transitions. With only the radiative loss of a perfect absorber with that gap, a film's efficiency would be 16.0%.", "A weaker band lies below the main absorption, and the onset at 1 per μm may be either's.", "The remaining notes are on the crystal's structure and ground state.", "In our tests on crystals of molecules, so narrow a gap in r²SCAN+rVV10 was typically 25 to 40% narrower than HSE06's, which may itself be too narrow."]}, "run_times": {"this_property": ["HSE06 single point with band energies (54 atoms, 3×3×3 k-mesh, bands at 7 k-points): 27 s on 32 vCPUs (AMD EPYC).", "r²SCAN+rVV10 single point with independent-particle optics (54 atoms, 80 k-points, 210 bands, k·p interpolation between the k-points): 1.8 min on 16 vCPUs (AMD EPYC).", "r²SCAN+rVV10 single point with independent-particle optics (54 atoms, 80 k-points, 1 k-point for the optics, 65 empty bands): 65 s on 16 vCPUs (AMD EPYC).", "Together these used 60 vCPU-minutes."]}}